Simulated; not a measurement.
{"formula": "CsSnI3", "space_group": "Pnma", "property": "the gap and the moments in a hybrid functional", "method": {"name": "a hybrid functional, starting from the crystal as relaxed in r²SCAN+rVV10", "program": "dft", "settings": {"hybrid": "PBE0"}, "run_in": "PBE0", "as_run": ["The DFT code calculated the crystal as relaxed in r²SCAN+rVV10, with no atom moved, in PBE0, which has 25% exact exchange at every range, with the rest of exchange and correlation from PBE."], "in_general": "Bands and any moments are made self-consistent in the hybrid from the ground state's magnetic order, with atoms held and without spin–orbit coupling. The less a crystal screens, the more exact exchange it needs. In our tests against 125 nonmagnetic solids' measured gaps, HSE06 was mostly nearer where PBE0 gave under 5 eV, which averaged 0.5 too wide. PBE0 was nearer above. Beyond 6.5 eV both fell short. The DFT code gives the levels and the moments, and our own scripts find the band edges among them.", "caveats": ["Spin–orbit coupling, which is left out, may narrow this gap. In our tests on 207 iodides, pooled over methods from PBE and r²SCAN to hybrids and G₀W₀, it took 0.2 eV off the gap in the median, and up to 0.5.", "Two forms have this group. This is the black perovskite, and the yellow form is calculated apart."]}, "notes": ["The DFT code calculated the crystal as relaxed in r²SCAN+rVV10, with no atom moved, in PBE0, which has 25% exact exchange at every range, with the rest of exchange and correlation from PBE."], "values": {"band_gap_by_PBE0_in_eV": 1.63}, "structure": {"cell": {"a": 8.816, "b": 12.326, "c": 8.381}, "sites": [["Cs", "4c", 0.07, 0.25, 0.526], ["Sn", "4a", 0, 0, 0], ["I", "4c", 0.0018, 0.25, 0.0623], ["I", "8d", 0.1992, 0.5311, 0.3055]], "relaxed_in": "r²SCAN+rVV10", "starting_structure": "a calculated one from the Materials Project"}, "notes_on_the_results": {"notes": ["Band gap (PBE0): 1.63 eV, direct, at Γ. Spin–orbit coupling, which is left out, may narrow this gap. In our tests on 207 iodides, pooled over methods from PBE and r²SCAN to hybrids and G₀W₀, it took 0.2 eV off the gap in the median, and up to 0.5. r²SCAN+rVV10's own gap is 0.81 eV, and direct."]}, "run_times": {"this_calculation": ["PBE0 single point (20 atoms, 12 k-points): 29 s on 32 vCPUs (AMD EPYC).", "PBE0 single point with band energies (20 atoms, 12 k-points, bands at 4 k-points): 46 s on 32 vCPUs (AMD EPYC).", "Together these used 40 vCPU-minutes."]}}